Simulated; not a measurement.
{"formula": "K2B12H12", "space_group": "Fm-3", "property": "infrared spectrum", "method": {"name": "r²SCAN, from the harmonic vibrations at Γ and the Born charges", "program": "dft", "known_error": "In our tests of r²SCAN on 200 measured infrared and Raman lines of 41 crystals, half of the frequencies were within 1.6% and nine in ten within 7%, soft ones worst, but no intensity was compared with a measurement."}, "notes": ["By symmetry, the optical modes are 4Ag + 4Eg + 9Tg, seen in Raman spectra alone; 10Tu, seen in infrared spectra alone; and 2Au + 2Eu, seen in neither.", "Only a few kinds of bond are examined in naming a mode's motion, so it may also stretch others.", "The lines are at their harmonic, transverse frequencies. Stability away from Γ wasn't calculated. Intensities are areas, averaged over directions and for a mole of the formula as it's written. A relative one has the largest as 100, and is null where symmetry forbids the line. Only the main shares of the kinetic energy are given.", "Harmonic stretches of bonds to H lie several per cent above the real ones.", "The remaining notes are on the crystal's structure and ground state.", "The gap in r²SCAN is typically 20 to 30% too narrow, by our tests."], "values": {"infrared_active_lines": 10, "strongest_line_cm-1": 2565, "its_intensity_km_per_mol": 3652, "total_intensity_km_per_mol": 4366, "highest_polar_longitudinal_frequency_cm-1": 2581, "lines": [{"frequency_cm-1": 93, "symmetry": "Tg", "relative_intensity": null, "raman_active": true, "kinetic_energy": "K 100%"}, {"frequency_cm-1": 107, "symmetry": "Tu", "relative_intensity": 10, "raman_active": false, "kinetic_energy": "K 64%, B 33%"}, {"frequency_cm-1": 120, "symmetry": "Tg", "relative_intensity": null, "raman_active": true, "kinetic_energy": "B 80%, H 19%", "motion": "turns B₁₂H₁₂ groups"}, {"frequency_cm-1": 548, "symmetry": "Tu", "relative_intensity": 0, "raman_active": false, "kinetic_energy": "B 85%", "motion": "stretches B–B antisymmetrically"}, {"frequency_cm-1": 556, "symmetry": "Eu", "relative_intensity": null, "raman_active": false, "kinetic_energy": "B 88%", "motion": "stretches B–B antisymmetrically"}, {"frequency_cm-1": 597, "symmetry": "Eg", "relative_intensity": null, "raman_active": true, "kinetic_energy": "B 91%", "motion": "stretches B–B antisymmetrically"}, {"frequency_cm-1": 599, "symmetry": "Tg", "relative_intensity": null, "raman_active": true, "kinetic_energy": "B 89%", "motion": "stretches B–B antisymmetrically"}, {"frequency_cm-1": 691, "symmetry": "Tg", "relative_intensity": null, "raman_active": true, "kinetic_energy": "B 74%, H 26%", "motion": "stretches B–B antisymmetrically"}, {"frequency_cm-1": 699, "symmetry": "Ag", "relative_intensity": null, "raman_active": true, "kinetic_energy": "B 70%, H 30%", "motion": "stretches B–B antisymmetrically"}, {"frequency_cm-1": 727, "symmetry": "Tu", "relative_intensity": 1, "raman_active": false, "kinetic_energy": "B 53%, H 47%", "motion": "stretches B–B"}, {"frequency_cm-1": 766, "symmetry": "Tu", "relative_intensity": 0, "raman_active": false, "kinetic_energy": "B 67%, H 33%", "motion": "stretches B–B antisymmetrically"}, {"frequency_cm-1": 772, "symmetry": "Ag", "relative_intensity": null, "raman_active": true, "kinetic_energy": "B 90%", "motion": "stretches B–B symmetrically"}, {"frequency_cm-1": 776, "symmetry": "Tu", "relative_intensity": 0, "raman_active": false, "kinetic_energy": "B 69%, H 31%", "motion": "stretches B–B antisymmetrically"}, {"frequency_cm-1": 783, "symmetry": "Au", "relative_intensity": null, "raman_active": false, "kinetic_energy": "B 63%, H 37%", "motion": "stretches B–B antisymmetrically"}, {"frequency_cm-1": 793, "symmetry": "Eg", "relative_intensity": null, "raman_active": true, "kinetic_energy": "H 69%, B 31%", "motion": "bends B₁₂H₁₂ groups"}, {"frequency_cm-1": 793, "symmetry": "Tg", "relative_intensity": null, "raman_active": true, "kinetic_energy": "H 54%, B 46%"}, {"frequency_cm-1": 889, "symmetry": "Tu", "relative_intensity": 0, "raman_active": false, "kinetic_energy": "B 58%, H 42%", "motion": "stretches B–B antisymmetrically"}, {"frequency_cm-1": 918, "symmetry": "Au", "relative_intensity": null, "raman_active": false, "kinetic_energy": "H 63%, B 37%", "motion": "bends B₁₂H₁₂ groups"}, {"frequency_cm-1": 953, "symmetry": "Ag", "relative_intensity": null, "raman_active": true, "kinetic_energy": "H 69%, B 31%", "motion": "bends B₁₂H₁₂ groups"}, {"frequency_cm-1": 953, "symmetry": "Tu", "relative_intensity": 0, "raman_active": false, "kinetic_energy": "H 84%, B 16%", "motion": "bends B₁₂H₁₂ groups"}, {"frequency_cm-1": 960, "symmetry": "Tg", "relative_intensity": null, "raman_active": true, "kinetic_energy": "H 67%, B 33%", "motion": "bends B₁₂H₁₂ groups"}, {"frequency_cm-1": 967, "symmetry": "Eg", "relative_intensity": null, "raman_active": true, "kinetic_energy": "B 70%, H 30%", "motion": "stretches B–B"}, {"frequency_cm-1": 986, "symmetry": "Tg", "relative_intensity": null, "raman_active": true, "kinetic_energy": "H 53%, B 47%"}, {"frequency_cm-1": 1002, "symmetry": "Tg", "relative_intensity": null, "raman_active": true, "kinetic_energy": "H 79%, B 21%", "motion": "bends B₁₂H₁₂ groups"}, {"frequency_cm-1": 1006, "symmetry": "Eu", "relative_intensity": null, "raman_active": false, "kinetic_energy": "H 88%", "motion": "bends B₁₂H₁₂ groups"}, {"frequency_cm-1": 1095, "symmetry": "Tu", "relative_intensity": 6, "raman_active": false, "kinetic_energy": "H 58%, B 42%", "motion": "bends B₁₂H₁₂ groups"}, {"frequency_cm-1": 2553, "symmetry": "Tu", "relative_intensity": 2, "raman_active": false, "kinetic_energy": "H 91%", "motion": "stretches B–H"}, {"frequency_cm-1": 2565, "symmetry": "Tu", "relative_intensity": 100, "raman_active": false, "kinetic_energy": "H 91%", "motion": "stretches B–H"}, {"frequency_cm-1": 2575, "symmetry": "Tg", "relative_intensity": null, "raman_active": true, "kinetic_energy": "H 91%", "motion": "stretches B–H"}, {"frequency_cm-1": 2575, "symmetry": "Eg", "relative_intensity": null, "raman_active": true, "kinetic_energy": "H 91%", "motion": "stretches B–H"}, {"frequency_cm-1": 2603, "symmetry": "Ag", "relative_intensity": null, "raman_active": true, "kinetic_energy": "H 91%", "motion": "stretches B–H"}]}, "structure": {"cell": {"a": 10.551}, "sites": [["K", "8c", 0.25, 0.25, 0.25], ["B", "48h", 0, 0.0837, 0.1363], ["H", "48h", 0, 0.1414, 0.2339]], "relaxed_in": "r²SCAN", "starting_structure": "a measured one from the Crystallography Open Database"}, "ground_state": {"method": "r²SCAN", "program": "dft", "energy_above_hull_meV_per_atom": 0, "magnetic_order": "none"}, "notes_on_the_results": {"notes": ["The Born charges, as means over directions and each element's atoms, are 1.24 for K, 0.06 for B and −0.26 for H. A flat surface's strongest phonon polariton, at which the permittivity is −1, lies at 2577 cm⁻¹."]}, "run_times": {"this_property": ["r²SCAN DFPT Γ-point phonons, permittivity and Born charges with their ground state (26 atoms, 3×3×3 k-mesh, further k-points of its own for the field's response): 16 s on 16 vCPUs (AMD EPYC)."]}}